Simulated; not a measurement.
{"formula": "C12H6Br2Cu2FeN8", "space_group": "C2/c", "property": "Bader charges", "method": {"name": "r²SCAN+rVV10, with Bader's analysis of the density", "program": "our DFT code", "known_error": "In our tests on over 100 crystals, our DFT code's and VASP's mean charges of an element differed by 0.01 e in the median, and by about 0.3 e at most, in perchlorates, where our DFT code's match a calculation with all the electrons."}, "notes": ["Sites are numbered by element in the order of the structure's list, and are given only where an element's atoms differ by 0.05 e or more.", "A Bader charge is not an oxidation state: in a salt it's usually smaller, and in an alloy it also counts how the atoms share the space.", "Our own script averages the atoms' charges, and gives any maximum of the density on a bond between two like atoms of a non-metal or metalloid to those atoms.", "The remaining notes are on the crystal's structure and ground state.", "r²SCAN+rVV10 puts Cu's and Ag's filled d levels too high, so such a compound's gap is typically 0.6 to 1.1 eV too narrow, and can close."], "caution": "The crystal's structure or ground state is in some doubt; see the notes after the results.", "values": {"mean_charges_e": {"Cu": 0.69, "Fe": 1.42, "C": 0.61, "N": -1.35, "H": 0.12, "Br": 0.02}, "charges_of_unlike_sites_e": {"C1": 0.68, "C2": 0.54, "C3": 0.77, "C4": 0.53, "C5": 0.6, "C6": 0.53, "N1": -1.28, "N2": -1.41, "N3": -1.47, "N4": -1.25}, "mean_basin_volumes_Å3": {"Cu": 13.3, "Fe": 7.5, "C": 10.7, "N": 14.4, "H": 5.8, "Br": 35.7}}, "structure": {"cell": {"a": 13.172, "b": 9.22, "c": 12.991, "beta": 92.11}, "sites": [["Cu", "8f", 0.0665, 0.1192, 0.6882], ["Fe", "4c", 0.25, 0.25, 0], ["C", "8f", 0.0804, 0.1621, 0.8453], ["C", "8f", 0.1218, 0.3389, 0.5273], ["C", "8f", 0.1393, 0.0403, 0.1397], ["C", "8f", 0.1455, 0.4225, 0.6903], ["C", "8f", 0.1521, 0.4717, 0.489], ["C", "8f", 0.1765, 0.4451, 0.1539], ["N", "8f", 0.119, 0.3116, 0.6277], ["N", "8f", 0.1419, 0.2079, 0.9041], ["N", "8f", 0.1845, 0.1291, 0.0967], ["N", "8f", 0.1821, 0.4209, 0.0521], ["H", "8f", 0.1439, 0.4003, 0.7719], ["H", "8f", 0.1561, 0.4898, 0.4073], ["H", "8f", 0.1994, 0.3578, 0.2052], ["Br", "8f", 0.087, 0.1917, 0.4321]], "relaxed_in": "r²SCAN+rVV10", "starting_structure": "a measured one from the Crystallography Open Database"}, "ground_state": {"method": "r²SCAN+rVV10", "program": "our DFT code", "energy_above_hull_meV_per_atom": 336, "magnetic_order": "none"}, "notes_on_the_results": {"notes": ["The basins leave out 3% of the cell, where the density is under 0.001 electrons per bohr³.", "The remaining notes are on the crystal's structure and ground state.", "Its volume ends 6% smaller than in the measured structure from which it began."]}, "run_times": {"this_property": ["Our DFT code, r²SCAN+rVV10 single point with Bader charges (62 atoms, 48 k-points): 58 s on 16 vCPUs (AMD EPYC)."]}}